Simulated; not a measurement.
{"reaction": "SbEt3 + HF → SbEt2F + C2H6", "what": "Exchange of Et in triethylantimony with HF, in the gas", "ligands": {"Et": "ethyl"}, "about": "Each species is calculated as one uncharged molecule in vacuum, in its lowest form found, whatever its form in a real solid, liquid or vapour. Molecules are chosen to fill series, and some have never been made.", "series": ["Exchange of Et in MEt3 with HF, in the gas", "Exchange of X in SbX3 with HF, in the gas", "Exchange of Et in SbEt3 with a co-reactant, in the gas"], "method": {"program": "The DFT code, in Gaussian basis sets, with all electrons and scalar relativity (X2C).", "structures": "Shapes, conformers and spins were searched with the learned potential OrbMol-v2. The lowest few of each spin were then relaxed in PBE0-D3(BJ), which also gave the harmonic vibrations. That used x2c-TZVPPall on C and H, and the energies' basis on other atoms.", "energies": "Single points on those structures, each with a search for lower electronic states, in x2c-TZVPPall (quadruple zeta from K on) with added diffuse functions, and with no counterpoise correction. Open shells are unrestricted, and so is a singlet where that lowers it. Each species has the spin that is lowest in ωB97M-V, which is the main method. ωB97M(2) is a double hybrid.", "CCSD(T)": "On restricted Hartree–Fock orbitals, in x2c-TZVPPall, plus MP2's change on going to x2c-QZVPPall with added diffuse functions. Hf to Hg instead have cc-pwCVTZ-PP and cc-pwCVQZ-PP, with core potentials. The valence is correlated, with any shells just under it, and the rest is frozen. It isn't extrapolated to a complete basis.", "thermal_terms": "An ideal gas at 1 bar, of rigid rotors with PBE0-D3(BJ)'s unscaled harmonic vibrations. The entropy of modes under about 100 cm⁻¹ is damped by Grimme's formula. Only one conformer counts, so entropies and free energies of floppy molecules are rough. All the methods share these terms, and the spin–orbit shift.", "charges_and_bond_orders": "Intrinsic charges and spin populations come from the DFT code's own form of intrinsic atomic orbitals, and bond orders are Wiberg–Mayer indices in similar orbitals.", "spin_orbit_coupling": "Its shift is that of self-consistent two-component PBE0, in a triple-zeta basis with spin–orbit core potentials on heavy atoms. A light degenerate radical has its first-order lowering instead, and a free F, Cl or Br atom has its hydride's shift plus that lowering (an atom's from the DFT code's built-in PBE atom)."}, "check_against_measurements": "This reaction counts as unchecked, as the check had too few cases like it. On 30 measured exchange enthalpies (nearly all the mean, per ligand, of replacing all of a centre's halides, methyls or hydrides with HF or water), ωB97M-V is off by a mean of 5 kJ/mol (11%), and passes the marks that were set beforehand.", "check_of_the_search": "Of 139 random reactions that were searched again, with 2.5 times the effort and other random starts, 0 of 263 species and 2 of 32 saddles came out over 4 kJ/mol lower. The largest fall in a barrier was 41 kJ/mol (13%). The reaction enthalpies moved by a mean of 0.1 kJ/mol (0.04%). That leaves out 1 whose repeat hadn't ended.", "products_less_reactants": {"enthalpy_at_298_K_kJ_per_mol": {"ωB97M-V": -83.1, "PBE0-D3(BJ)": -74.8, "r²SCAN-D4": -89.8, "ωB97M(2)": -79.9, "CCSD(T)": -69.4}, "agreement": "The 5 values agree on its sign. They span 20 kJ/mol, or 25% of ωB97M-V's.", "its_parts_kJ_per_mol": {"ωB97M-V electronic energy": -85.4, "spin–orbit shift": 0.1, "PBE0-D3(BJ) zero-point energy": 5.1, "heating to 298 K": -2.9}, "PBE0-D3(BJ)_entropy_at_298_K_J_per_mol_K": 21, "ωB97M-V_Gibbs_energy_at_1_bar_kJ_per_mol": {"298 K": -89, "500 K": -94, "700 K": -98}, "D3(BJ)_dispersion's_part_of_PBE0's_value_kJ_per_mol": 10.7}, "barrier": {"path": "One step, in the reactant's spin, in which one molecule of the co-reactant binds to the centre, and passes a hydrogen to the leaving ligand's donor atom. No other mechanism was searched, and one may be faster. Any complex of the two reactants isn't calculated here. Where a Lewis acid meets a base such as NH3 or H2O, the barrier from their complex can be higher by 100 kJ/mol or more.", "search": "It's the lowest found in 32 tries with the learned potential OrbMol-v2, refined in PBE0-D3(BJ). Only the potential's own saddle, which lies close by, was followed downhill to both sides.", "check_against_measurements": "This kind of step is unchecked, as the check had no such case. A check on 9 measured activation energies (of β-hydride elimination from alkyls of B, Al and Ga, and of the decay of SiH4, Si2H6 and GeH4) missed its marks, as only 5 gave a saddle in PBE0. With ωB97M-V added for such saddles, 9 of the same cases give one, and ωB97M-V is off by a mean of 10 kJ/mol (6.3%), and most on Si2H6, whose saddle lies under its products. Its changes between like molecules are 83% off, and too few are clear for a verdict.", "from_the_separate_reactants_to_the_saddle_without_tunnelling": {"enthalpy_at_298_K_kJ_per_mol": {"ωB97M-V": 124.7, "PBE0-D3(BJ)": 119.6, "r²SCAN-D4": 105.2, "ωB97M(2)": 132.7, "CCSD(T)": 141.4}, "agreement": "The 5 values agree on its sign. They span 36 kJ/mol, or 29% of ωB97M-V's.", "its_parts_kJ_per_mol": {"ωB97M-V electronic energy": 133.3, "spin–orbit shift": -0.3, "PBE0-D3(BJ) zero-point energy": -3.9, "heating to 298 K": -4.5}, "PBE0-D3(BJ)_entropy_at_298_K_J_per_mol_K": -137, "ωB97M-V_Gibbs_energy_at_1_bar_kJ_per_mol": {"298 K": 166, "500 K": 194, "700 K": 222}, "D3(BJ)_dispersion's_part_of_PBE0's_value_kJ_per_mol": -5.6}, "saddle_in_PBE0-D3(BJ)": {"imaginary_wavenumber_cm⁻¹": 1011, "breaking": [{"bond": "F–H", "length_Å": 1.275, "order": 0.26}, {"bond": "Sb–C", "length_Å": 2.518, "order": 0.37}], "forming": [{"bond": "C–H", "length_Å": 1.293, "order": 0.49}, {"bond": "Sb–F", "length_Å": 2.342, "order": 0.2}], "moving_hydrogen's_intrinsic_charge_e": 0.31, "centre's_intrinsic_charge_e": 0.99, "atoms_Å": "Sb 0.000 0.000 0.000; C 0.240 -1.268 2.955; C -0.154 0.129 2.510; H 1.325 -1.362 3.023; H -0.109 -2.038 2.263; H -0.177 -1.506 3.936; H 0.151 0.866 3.267; H -1.230 0.266 2.414; C -2.505 -1.273 -1.125; C -2.047 -0.751 0.229; H -1.865 -2.082 -1.486; H -3.525 -1.665 -1.082; H -2.501 -0.490 -1.889; H -2.695 0.051 0.585; H -2.053 -1.546 0.976; C -1.315 2.782 0.390; C -0.710 1.908 -0.696; H -0.573 3.018 1.153; H -1.675 3.726 -0.027; H -2.166 2.300 0.877; H -1.437 1.690 -1.483; H 0.152 2.397 -1.151; F 1.545 1.401 1.066; H 0.703 0.779 1.795"}}, "rates": {"method": "Transition-state theory for this one path, with no tunnelling or recrossing, for a free precursor molecule in 100 Pa of the co-reactant. It's capped where the step or its reverse would outrun the collisions of hard spheres 5 Å across. Where the two bind by over about 90 kJ/mol, most of the precursor can be held as their complex, and reacts more slowly than this. It's the forward rate alone, in the high-pressure limit, so a small molecule at a reactor's pressure can be far slower, and a surface far faster. The rates aren't checked against measurements, and an error of 10 kJ/mol changes one 8-fold at 300 °C. The methods share their entropies, whose error can be tenfold too, and isn't in the spread.", "200 °C": {"log10_of_the_rate_per_s": {"ωB97M-V": -11.0, "PBE0-D3(BJ)": -10.4, "r²SCAN-D4": -8.8, "ωB97M(2)": -11.9, "CCSD(T)": -12.8}, "spread_across_methods_in_powers_of_ten": 4.0, "in_ωB97M-V": {"set_by": "the saddle", "ΔH_kJ_per_mol": 124, "log10_of_the_prefactor_of_exp(−ΔH/RT)_per_s": 2.7}}, "300 °C": {"log10_of_the_rate_per_s": {"ωB97M-V": -8.5, "PBE0-D3(BJ)": -8.1, "r²SCAN-D4": -6.8, "ωB97M(2)": -9.3, "CCSD(T)": -10.1}, "spread_across_methods_in_powers_of_ten": 3.3, "in_ωB97M-V": {"set_by": "the saddle", "ΔH_kJ_per_mol": 124, "log10_of_the_prefactor_of_exp(−ΔH/RT)_per_s": 2.8}}, "400 °C": {"log10_of_the_rate_per_s": {"ωB97M-V": -6.8, "PBE0-D3(BJ)": -6.4, "r²SCAN-D4": -5.3, "ωB97M(2)": -7.4, "CCSD(T)": -8.1}, "spread_across_methods_in_powers_of_ten": 2.8, "in_ωB97M-V": {"set_by": "the saddle", "ΔH_kJ_per_mol": 125, "log10_of_the_prefactor_of_exp(−ΔH/RT)_per_s": 2.9}}}, "species": [{"species": "SbEt3", "name": "triethylantimony", "formula": "C6H15Sb", "spin": "singlet", "starts_relaxed": {"by the learned potential": 32, "by DFT, until clearly higher": 3}, "in_PBE0-D3(BJ)": {"bonds_to_the_centre": [{"ligand": "Et", "count": 3, "distances_Å": {"Sb–C": 2.174}, "bond_order": 0.93, "relaxed_force_constant_N_per_m": 194, "ligand's_intrinsic_charge_e": -0.22}], "angles_degrees": {"C–Sb–C": [95, 96]}, "centre's_charge_e": {"intrinsic": 0.68, "Bader": 1.02}, "dipole_moment_D": 0.92, "highest_filled_level_eV": -6.19, "orbital_gap_eV": 6.01, "zero_point_energy_kJ_per_mol": 513.4, "entropy_at_298_K_J_per_mol_K": 438, "strongest_harmonic_infrared_bands_[cm⁻¹,km/mol]": [[702, 26], [3035, 128], [3060, 37], [3099, 88], [3122, 88]], "atoms_Å": "Sb 0.000 0.000 0.000; C -0.941 1.373 2.676; C 0.142 0.469 2.118; H -1.935 0.936 2.557; H -0.952 2.346 2.181; H -0.795 1.555 3.744; H 0.158 -0.493 2.634; H 1.133 0.907 2.258; C -2.392 -1.748 0.888; C -2.103 -0.525 0.034; H -2.120 -1.581 1.933; H -3.453 -2.011 0.868; H -1.833 -2.621 0.543; H -2.399 -0.694 -1.004; H -2.655 0.348 0.389; C 0.866 2.944 -0.377; C -0.323 2.042 -0.656; H 1.773 2.577 -0.862; H 0.692 3.962 -0.737; H 1.075 3.011 0.694; H -1.226 2.408 -0.162; H -0.538 1.997 -1.726"}}, {"species": "HF", "name": "hydrogen fluoride", "formula": "HF", "smiles": "F", "spin": "singlet"}, {"species": "SbEt2F", "name": "diethylfluoroantimony", "formula": "C4H10FSb", "spin": "singlet", "starts_relaxed": {"by the learned potential": 32, "by DFT, until clearly higher": 3}, "in_PBE0-D3(BJ)": {"bonds_to_the_centre": [{"ligand": "Et", "count": 2, "distances_Å": {"Sb–C": 2.158}, "bond_order": 0.92, "relaxed_force_constant_N_per_m": 200, "ligand's_intrinsic_charge_e": -0.22}, {"ligand": "F", "count": 1, "distances_Å": {"Sb–F": 1.934}, "bond_order": 0.6, "relaxed_force_constant_N_per_m": 333, "ligand's_intrinsic_charge_e": -0.61}], "angles_degrees": {"C–Sb–C": [96], "C–Sb–F": [94]}, "centre's_charge_e": {"intrinsic": 1.06, "Bader": 1.39}, "dipole_moment_D": 2.75, "highest_filled_level_eV": -6.79, "orbital_gap_eV": 5.78, "zero_point_energy_kJ_per_mol": 347.1, "entropy_at_298_K_J_per_mol_K": 405, "strongest_harmonic_infrared_bands_[cm⁻¹,km/mol]": [[521, 22], [587, 80], [3040, 67], [3109, 40], [3132, 33]], "atoms_Å": "Sb 0.000 0.000 0.000; C -2.759 1.428 0.220; C -1.620 0.923 1.086; H -2.395 2.102 -0.557; H -3.495 1.974 0.817; H -3.286 0.609 -0.272; H -1.960 0.188 1.822; H -1.161 1.737 1.653; C -2.030 -2.266 -0.450; C -1.250 -1.233 -1.248; H -1.371 -2.926 0.120; H -2.715 -1.795 0.260; H -2.631 -2.903 -1.104; H -0.596 -1.710 -1.980; H -1.908 -0.552 -1.790; F 0.115 1.426 -1.302"}}, {"species": "C2H6", "name": "ethane", "formula": "C2H6", "smiles": "CC", "spin": "singlet"}], "run_times": ["search over shapes, conformers and spins, with the learned potential OrbMol-v2, 4 runs (2 to 22 atoms): 10 to 162 s each on 4 vCPUs (AMD EPYC, Intel Xeon).", "PBE0-D3(BJ) relaxations and vibrations, in the DFT code, 2 runs (16 to 22 atoms): 106 to 186 s each on 8 vCPUs (AMD EPYC).", "single points in four functionals, with PBE0's charges and bond orders, in the DFT code, 3 runs (16 to 24 atoms): 57 to 100 s each on 8 vCPUs (AMD EPYC).", "PBE0-D3(BJ) relaxations and vibrations, in the DFT code, 2 runs (2 to 8 atoms): 4 to 12 s each on 4 vCPUs (AMD EPYC).", "single points in four functionals, with PBE0's charges and bond orders, in the DFT code, 2 runs (2 to 8 atoms): 9 to 19 s each on 4 vCPUs (AMD EPYC).", "PBE0 single points without and with spin–orbit coupling, in the DFT code, 2 runs (22 to 24 atoms): 10 to 11 s each on 8 vCPUs (AMD EPYC).", "CCSD(T) in a triple-zeta basis, and MP2 in a quadruple-zeta one, in the DFT code, 2 runs (22 to 24 atoms): 210 to 392 s each on 32 vCPUs (AMD EPYC).", "PBE0 single points without and with spin–orbit coupling, in the DFT code, 3 runs (2 to 16 atoms): 3 to 10 s each on 4 vCPUs (AMD EPYC).", "CCSD(T) in a triple-zeta basis, and MP2 in a quadruple-zeta one, in the DFT code, 2 runs (2 to 8 atoms): 3 to 8 s each on 4 vCPUs (AMD EPYC).", "CCSD(T) in a triple-zeta basis, and MP2 in a quadruple-zeta one, in the DFT code (16 atoms): 80 s on 16 vCPUs (AMD EPYC).", "search for the saddle point, with the learned potential OrbMol-v2 (24 atoms): 729 s on 4 vCPUs (AMD EPYC).", "PBE0-D3(BJ) saddle search and vibrations, in the DFT code (24 atoms): 105 s on 8 vCPUs (AMD EPYC)."]}